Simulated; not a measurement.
{"formula": "VFeZn", "space_group": "I4mm", "property": "optical response and colour of a metal", "method": {"name": "r²SCAN", "program": "dft", "known_error": "In our tests on 21 metals, its reflectance near 633 nm missed the measured one by 4 percentage points in the median, but by 19 to 28 in copper, TiN and AuAl₂, and in an earlier test by 38 in VN."}, "notes": ["The spectrum is that of independent particles, without local fields or spin–orbit coupling. The free electrons' damping isn't calculated, but taken as 0.1 eV. The transitions between bands are smeared by 0.1 eV, and their lifetimes, which would smooth peaks and dips, are left out.", "A reflectance is a flat surface's at normal incidence, and the colour is that of its mirror reflection in daylight. They and ε are means over polarisations. The film is free-standing and has that mean ε, and the sunlight is AM1.5G. The sphere is far smaller than the wavelength, and a value for a range is a mean over photon energy.", "These are the figures of the magnetic order that is given, and can change much with that order. The plasma energy and colour can be far off if the moments are false.", "The lowest plasmon is taken as the first energy at which ε₁ rises through zero with an ε₂ under 2, or under 5 if that zero is sharp. The strongest peak of energy loss can lie far higher. Over 8 eV ε₁ often grazes zero, so the plasmon can be many eV wide, and another zero could have counted. Its energy hasn't been tested against measurement.", "The remaining notes are on the crystal's structure and ground state.", "r²SCAN puts the magnetic metals Cr, Fe and Co too low in energy beside many of their compounds, so one that has been made can seem unstable, most of all where that element is among its competing phases.", "r²SCAN can give a metal moments that are too large, or that the real one lacks, and can choose the wrong order.", "r²SCAN's large moments on V made several metals' volumes over 5% too large in our tests."], "caution": "The crystal's structure or ground state is in some doubt; see the notes after the results.", "values": {"unscreened_plasma_energy_of_free_electrons_eV": 3.36, "least_unscreened_plasma_energy_over_polarisations_eV": 2.57, "polarisation_of_plasmon_and_onset": "across c", "lowest_plasmon_eV": 14.77, "interband_onset_eV": null, "reflectance_percent": {"450 nm": 53, "550 nm": 55, "633 nm": 55, "650 nm": 55}, "permittivity_at_633_nm": {"ε1": 7.9, "ε2": 27}, "interband_ε2": {"0.5 eV": 5.8, "0.75 eV": 22, "1 eV": 32, "1.25 eV": 28, "1.5 eV": 30, "2 eV": 28, "3 eV": 17, "5 eV": 9.1}, "colour_CIELAB": {"L*": 79, "a*": 0, "b*": 2, "C*": 2}, "sunlight_absorbed_by_an_opaque_piece_percent": 45, "daylight_through_a_10_nm_film_percent": 18, "width_of_hyperbolic_range_eV": 0.04, "absorption_of_a_small_sphere_in_water_um2_per_um3": {"400 to 700 nm": 12, "700 to 1350 nm": 3.7}, "mean_interband_ε2_from_800_to_2500_nm": 25}, "structure": {"cell": {"a": 3.09, "c": 8.268}, "sites": [["V", "2a", 0, 0, 0], ["Fe", "2a", 0, 0, 0.351], ["Zn", "2a", 0, 0, 0.6804]], "relaxed_in": "r²SCAN", "starting_structure": "a calculated one from the Alexandria database"}, "ground_state": {"method": "r²SCAN", "program": "dft", "energy_above_hull_meV_per_atom": 83, "magnetic_order": "ferrimagnetic", "kind_of_order_is_decided_in_this_method": false}, "notes_on_the_results": {"notes": ["The free electrons' plasma energy is 3.36 eV (3.7 across c and 2.6 along c). The plasmon is given for light polarised across c, where the crystal conducts best. That polarisation's ε₁ first rises through zero at 0.57 eV, but with an ε₂ of 15 that is too damped to count as a plasmon. The lowest zero that is sharp, or has little loss, is the plasmon at 14.77 eV.", "Up to 8 eV, the mean ε₂ of the transitions between bands has local peaks of 32 at 1.0 eV, 6.9 at 6.6 eV and 7.0 at 7.5 eV. For light polarised across c, the ε₂ of the transitions between bands is already over 1 at 0.3 eV, the lowest energy that is looked at, so no onset is given. A clear window, in which it stays under 1 just above the plasmon, is looked for only where the plasmon lies under 5 eV.", "At 633 nm, depending on the polarisation, it reflects 54% across c and 58% along c, a contrast of 4 points.", "The absorption of a small sphere of it in water has no strong, clear peak between 0.5 and 5 eV, but rises to 57 μm² per μm³ by 5 eV. The sphere's plasmon needs ε₁ near −3.5 and a small ε₂.", "From 3.09 eV to 4.04 eV, ε₁ is negative for one polarisation and positive for another, and that is the widest of several such stretches. But to count as hyperbolic it has to be larger in size than ε₂ in both, and no such range is 0.05 eV wide. Within that stretch it comes nearest at 3.54 eV, where ε is 2.3 + 16i across c and −2.1 + 14i along c.", "The remaining notes are on the crystal's structure and ground state.", "The magnetic order is undecided, since the lowest states are too close to rank with confidence."]}, "run_times": {"this_property": ["r²SCAN single point with independent-particle optics (3 atoms, 5,400 k-points, 2,700-point k-mesh for the optics, 46 bands, k·p interpolation between the k-points, spin-polarised): 3.0 min on 4 vCPUs (Intel Xeon)."]}}